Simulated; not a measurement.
{"formula": "VS2", "space_group": "P-3m1", "property": "orbital make-up of the electronic states", "method": {"name": "r²SCAN+rVV10, with Löwdin's projections of the states", "program": "our DFT code", "known_error": "In our tests on 61 crystals, our DFT code and VASP agreed within 0.05 eV on a centre and 1 point on a share nine times in ten, but another choice of orbitals often changes a share by 10 to 60% of itself, and typically moves a centre by 0.1 eV, or by 0.3 for an early metal's d and 0.7 for a metal's p."}, "notes": ["Our DFT code projects the states on free atoms' orbitals, made orthogonal by Löwdin's method, and our own script averages over energy, so counts and shares are approximate.", "A shell's centre is the mean energy of the middle 80% of its filled states, over all its element's atoms, and its marks are the means around their 10% and 90% points. Its count includes its share of the bonds, so a formally empty shell has one too.", "Energies are from the Fermi level, and states are counted down to −17 eV. A shell may have gaps between its marks, so its centre is a mean and needn't be a level. Weight in a distant band can pull a mark far out, and the centre too.", "Densities of states are of both spins, and are converged to about 5%, except beside narrow peaks and in dips. Those at the Fermi level are averaged over about 0.1 eV, so beside a steep edge they take in its tail.", "The rest of the states lies in shells that aren't named, such as most elements' outer s, or in no orbital, as between the atoms. Most metals' empty p shells aren't projected on, so their neighbours' counts and shares take in part of that weight.", "The remaining notes are on the crystal's structure and ground state.", "A real form can lie above another if it is made at high pressure or temperature. DFT can also misrank two forms, as r²SCAN puts rutile above anatase, and hcp Co above bcc.", "r²SCAN+rVV10 can give a metal moments that are too large, or that the real one lacks, and can choose the wrong order."], "caution": "The crystal's structure or ground state is in some doubt; see the notes after the results.", "structure": {"cell": {"a": 3.257, "c": 5.745}, "sites": [["V", "1a", 0, 0, 0], ["S", "2d", "1/3", "2/3", 0.2473]], "relaxed_in": "r²SCAN+rVV10", "starting_structure": "a calculated one from the Alexandria database"}, "values": {"filled_shells": {"V 3d": {"electrons_per_atom": 3.7, "centre_eV": -3.0, "lower_mark_eV": -7.0, "upper_mark_eV": -0.6}, "S 3p": {"electrons_per_atom": 4.4, "centre_eV": -3.54, "lower_mark_eV": -5.5, "upper_mark_eV": -1.5}}, "states_at_the_fermi_level_per_eV_per_atom": 0.15, "mean_states_per_eV_per_atom_in_ranges_from_the_fermi_level": {"−1.5 to 0 eV": 0.37, "−0.3 to 0 eV": 0.21, "0 to 0.3 eV": 0.64, "0 to 1.5 eV": 0.72}, "shares_at_the_fermi_level_percent": {"V 3d": 84, "S 3p": 13, "the rest": 2}, "states_at_the_fermi_level_per_eV_per_atom_of_its_element": {"V 3d": 0.38, "S 3p": 0.03}}, "ground_state": {"method": "r²SCAN+rVV10", "program": "our DFT code", "energy_above_hull_meV_per_atom": 27, "magnetic_order": "ferromagnetic", "kind_of_order_is_decided_in_this_method": false}, "notes_on_the_results": {"notes": ["Within 1.5 eV of the Fermi level the density of states, per eV and atom and averaged over about 0.1 eV, is highest (1.38) at +0.50 eV. It stays above half of that from +0.18 to +0.93 eV. Within 1.5 eV of the Fermi level it is lowest (0.14) at −0.05 eV.", "The remaining notes are on the crystal's structure and ground state.", "The crystal's relaxation moved far from the starting structure.", "The crystal's relaxation began in space group C2/m with 3 atoms in the primitive cell, and ended within 0.03 Å of the higher symmetry of space group P-3m1.", "Another structure of this formula, one from the Materials Project in space group P6_3/mmc, lies 13 meV per atom below the crystal.", "The magnetic order is undecided, since the lowest states are too close to rank with confidence.", "The ground state's bands, in r²SCAN+rVV10, touch or overlap only slightly, and that functional can close a real gap."]}, "run_times": {"this_property": ["Our DFT code, r²SCAN+rVV10 single point with density of states (3 atoms, 1,014 k-points, 6,348-point k-mesh for the density of states, spin-polarised): 24 s on 16 vCPUs (AMD EPYC)."]}}